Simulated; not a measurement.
{"formula": "La3Cu4Ga2", "space_group": "C2/m", "property": "Bader charges", "method": {"name": "r²SCAN, with Bader's analysis of the density", "program": "our DFT code", "known_error": "In our tests on over 100 crystals, our DFT code's and VASP's mean charges of an element differed by 0.01 e in the median, and by about 0.3 e at most, in perchlorates, where our DFT code's match a calculation with all the electrons."}, "notes": ["Sites are numbered by element in the order of the structure's list, and are given only where an element's atoms differ by 0.05 e or more.", "A Bader charge is not an oxidation state: in a salt it's usually smaller, and in an alloy it also counts how the atoms share the space.", "Our own script averages the atoms' charges, and gives any maximum of the density on a bond between two like atoms of a non-metal or metalloid to those atoms.", "Electrons between the atoms, as in an electride, count as an atom's unless the density has a maximum there."], "values": {"mean_charges_e": {"La": 1.26, "Cu": -0.65, "Ga": -0.59}, "charges_of_unlike_sites_e": {"La1": 1.32, "La2": 1.23, "Cu1": -0.76, "Cu2": -0.54}, "mean_basin_volumes_Å3": {"La": 24.4, "Cu": 18.0, "Ga": 21.4}}, "structure": {"cell": {"a": 10.625, "b": 4.291, "c": 8.386, "beta": 100.37}, "sites": [["La", "2a", 0, 0, 0], ["La", "4i", 0.3722, 0, 0.6229], ["Cu", "4i", 0.0798, 0, 0.6433], ["Cu", "4i", 0.2621, 0, 0.9233], ["Ga", "4i", 0.3231, 0, 0.2223]], "relaxed_in": "r²SCAN", "starting_structure": "a calculated one from the Alexandria database"}, "ground_state": {"method": "r²SCAN", "program": "our DFT code", "energy_above_hull_meV_per_atom": 45, "magnetic_order": "none"}, "notes_on_the_results": {"notes": ["The remaining notes are on the crystal's structure and ground state.", "Another structure of this formula, one from Alexandria in space group C2/m too but with its atoms arranged differently, lies 9 meV per atom below the crystal."]}, "run_times": {"this_property": ["Our DFT code, r²SCAN single point with Bader charges (9 atoms, 480 k-points): 36 s on 16 vCPUs (Intel Xeon)."]}}